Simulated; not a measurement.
{"formula": "C14H19N2O2", "space_group": "Cc", "property": "band gap", "method": {"name": "HSE06, without phonons or spin–orbit coupling", "program": "dft"}, "notes": ["The least direct gap is taken within one spin.", "HSE06's band edges were sought on its k-mesh, at points where the ground state's bands lie at or near their edges, and where its own levels pointed to a narrower gap. So a place that symmetry doesn't fix is usually taken from those bands, and is only rough.", "Coordinates of k are in the reciprocal axes of the conventional cell.", "The remaining notes are on the crystal's structure and ground state.", "r²SCAN+rVV10 can choose the wrong magnetic order, or give one to a crystal that really has none."], "caution": "The crystal's structure or ground state is in some doubt; see the notes after the results.", "values": {"band_gap_eV": 3.43, "gap_type": "between opposite spins", "valence_top_at": "near k = (0, 0.58, 0)", "conduction_bottom_at": "Γ", "least_direct_gap_eV": 3.91, "least_direct_gap_at": "zone-boundary point k = (1, 0, 0)", "sizes_of_the_largest_moments_within_atomic_spheres_μB": {"O": 0.25, "N": 0.25}}, "structure": {"cell": {"a": 13.946, "b": 8.459, "c": 10.971, "beta": 89.45}, "sites": [["C", "4a", 0, 0.0439, 0], ["C", "4a", 0.0069, 0.3261, 0.3606], ["C", "4a", 0.0486, 0.0552, 0.4008], ["C", "4a", 0.0799, 0.4205, 0.5583], ["C", "4a", 0.0962, 0.3391, 0.4357], ["C", "4a", 0.1019, 0.0501, 0.8095], ["C", "4a", 0.1801, 0.4145, 0.3663], ["C", "4a", 0.2791, 0.2653, 0.068], ["C", "4a", 0.339, 0.1852, 0.1637], ["C", "4a", 0.35, 0.2442, 0.7197], ["C", "4a", 0.3778, 0.0861, 0.7356], ["C", "4a", 0.4007, 0.3664, 0.7729], ["C", "4a", 0.4557, 0.0497, 0.8103], ["C", "4a", 0.4809, 0.3306, 0.8416], ["H", "4a", 0.0232, 0.3619, 0.6101], ["H", "4a", 0.0526, 0.1169, 0.0471], ["H", "4a", 0.0517, 0.1338, 0.7694], ["H", "4a", 0.0597, 0.4561, 0.0443], ["H", "4a", 0.1341, 0.0201, 0.2365], ["H", "4a", 0.1456, 0.417, 0.6116], ["H", "4a", 0.1588, 0.1149, 0.8556], ["H", "4a", 0.1674, 0.4589, 0.855], ["H", "4a", 0.1886, 0.3611, 0.2764], ["H", "4a", 0.2464, 0.3977, 0.4167], ["H", "4a", 0.2784, 0.3921, 0.0844], ["H", "4a", 0.2059, 0.2194, 0.0666], ["H", "4a", 0.2764, 0.0192, 0.6123], ["H", "4a", 0.289, 0.2686, 0.6618], ["H", "4a", 0.311, 0.2435, -0.0219], ["H", "4a", 0.3799, 0.4885, 0.7584], ["H", "4a", 0.4471, 0.3781, 0.4584], ["H", "4a", 0.4643, 0.4685, 0.0671], ["H", "4a", 0.4761, 0.0721, 0.3244], ["O", "4a", 0.1911, 0.1244, 0.513], ["O", "4a", 0.3958, 0.2584, 0.2275], ["N", "4a", 0.117, 0.1686, 0.4564], ["N", "4a", 0.3264, 0.0263, 0.1693]], "relaxed_in": "r²SCAN+rVV10", "starting_structure": "a measured one from the Crystallography Open Database"}, "ground_state": {"method": "r²SCAN+rVV10", "program": "dft", "energy_above_hull_meV_per_atom": 173, "band_gap_eV": 2.05, "magnetic_order": "ferromagnetic", "kind_of_order_is_decided_in_this_method": false}, "notes_on_the_results": {"notes": ["The valence top is in the majority spin, and the conduction bottom in the other.", "The remaining notes are on the crystal's structure and ground state.", "Its volume ends 8% smaller than in the measured structure from which it began. The calculation leaves out thermal and zero-point expansion.", "The magnetic order is undecided, since the lowest states are too close to rank with confidence.", "The gap depends on the order: in r²SCAN+rVV10 and on the same k-points, another state, with opposed spins and no net moment, has a gap that is 0.06 eV wider."]}, "run_times": {"this_property": ["HSE06 single point with band energies (74 atoms, 16 k-points, bands at 4 k-points, spin-polarised): 63 s on 32 vCPUs (AMD EPYC)."]}}